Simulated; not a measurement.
{"formula": "LaGeS3", "space_group": "P2_1/c", "property": "phonon spectrum", "method": {"name": "harmonic phonons by finite displacements in r²SCAN", "program": "The DFT code for the forces and phonopy 4.13 for the interpolation, with our own scripts for the force constants and sums", "known_error": "In our tests of r²SCAN on insulators without moments, the highest optical frequency at Γ, without any longitudinal shift, was typically 1.3% from the measured one (91 crystals) and the entropy at 298 K 1.2% (62), with nine in ten within about 6 and 4%, but one soft polar mode was 30% too low."}, "notes": ["The force constants are from frozen waves at 8 distinct wavevectors, on a superlattice that is at least 13 Å across.", "The LO–TO splitting is from Born charges and ε∞ found by perturbation theory with r²SCAN.", "The optical frequencies at Γ are without the shift of the longitudinal modes.", "The sums over the modes are given whether or not the crystal survives to each temperature, and leave out anharmonicity and thermal expansion.", "An instability between the calculated wavevectors could be missed, as could a weak one to a uniform strain.", "The Debye temperature is that of a Debye spectrum with the same mean frequency, and can lie far from the usual one, which rests on the sound waves.", "The dispersion's lines are in the reciprocal axes of the conventional cell, and run from Γ up to the wave that doubles the primitive cell. A point with * is interpolated, which is least sure for the lowest branches, and can make a real mode imaginary. At ζ = 0 the longitudinal modes have their shift for that direction.", "Wavevectors q are in the reciprocal axes of the conventional cell.", "The remaining notes are on the crystal's structure and ground state.", "The gap in r²SCAN is typically 20 to 30% too narrow, by our tests."], "values": {"has_imaginary_modes": false, "highest_frequency_cm-1": 427, "optical_frequencies_at_gamma_cm-1": [63, 67, 72, 73, 73, 73, 85, 89, 95, 96, 99, 101, 101, 109, 113, 118, 124, 126, 136, 137, 145, 146, 146, 151, 162, 168, 170, 171, 174, 188, 189, 192, 200, 208, 209, 211, 212, 217, 221, 224, 233, 246, 255, 293, 294, 352, 357, 375, 381, 388, 397, 399, 402, 406, 411, 413, 417], "highest_longitudinal_frequency_at_gamma_cm-1": 427, "frequencies_at_zone_boundary_cm-1": {"q = (0, 0, 1/2)": [40, 40, 45, 45, 64, 64, 72, 72, 79, 79, 86, 86, 98, 98, 106, 106, 109, 109, 124, 124, 128, 128, 135, 135, 148, 148, 167, 167, 169, 169, 178, 178, 189, 189, 206, 206, 207, 207, 216, 216, 222, 222, 232, 232, 251, 251, 294, 294, 355, 355, 377, 377, 392, 392, 401, 401, 407, 407, 423, 423], "q = (1/2, 0, 0)": [40, 52, 58, 63, 66, 67, 72, 76, 78, 79, 85, 89, 93, 94, 97, 105, 108, 111, 111, 120, 123, 126, 145, 145, 146, 149, 158, 160, 166, 172, 176, 185, 186, 191, 200, 202, 205, 208, 211, 216, 217, 221, 237, 240, 251, 252, 292, 302, 348, 355, 378, 379, 397, 399, 401, 403, 409, 409, 417, 419], "q = (0, 1/2, 1/2)": [45, 45, 55, 55, 61, 61, 75, 75, 80, 80, 97, 97, 100, 100, 102, 102, 107, 107, 120, 120, 129, 129, 137, 137, 138, 138, 165, 165, 172, 172, 180, 180, 187, 187, 193, 193, 206, 206, 212, 212, 222, 222, 246, 246, 248, 248, 294, 294, 353, 353, 379, 379, 393, 393, 402, 402, 408, 408, 424, 424], "q = (1/2, 1/2, 0)": [48, 48, 59, 59, 66, 66, 71, 71, 76, 76, 85, 85, 96, 96, 102, 102, 107, 107, 115, 115, 129, 129, 139, 139, 157, 157, 162, 162, 174, 174, 182, 182, 188, 188, 198, 198, 201, 201, 210, 210, 221, 221, 240, 240, 248, 248, 295, 295, 351, 351, 378, 378, 400, 400, 404, 404, 408, 408, 418, 418], "q = (0, 1/2, 0)": [49, 49, 54, 54, 71, 71, 74, 74, 80, 80, 85, 85, 94, 94, 101, 101, 109, 109, 123, 123, 127, 127, 138, 138, 142, 142, 162, 162, 173, 173, 179, 179, 187, 187, 192, 192, 203, 203, 213, 213, 220, 220, 246, 246, 255, 255, 294, 294, 354, 354, 378, 378, 395, 395, 401, 401, 409, 409, 422, 422], "q = (1/2, 0, 1/2)": [51, 51, 53, 53, 65, 65, 75, 75, 80, 80, 89, 89, 94, 94, 102, 102, 106, 106, 119, 119, 124, 124, 146, 146, 148, 148, 161, 161, 170, 170, 180, 180, 182, 182, 202, 202, 207, 207, 212, 212, 216, 216, 238, 238, 258, 258, 295, 295, 352, 352, 379, 379, 400, 400, 405, 405, 410, 410, 414, 414], "q = (1/2, 1/2, 1/2)": [53, 53, 59, 59, 68, 68, 68, 68, 79, 79, 90, 90, 93, 93, 95, 95, 108, 108, 113, 113, 125, 125, 146, 146, 158, 158, 166, 166, 169, 169, 181, 181, 187, 187, 197, 197, 200, 200, 210, 210, 219, 219, 245, 245, 248, 248, 295, 295, 351, 351, 380, 380, 402, 402, 402, 402, 409, 409, 417, 417]}, "dispersion_cm-1": {"(ζ, 0, 0)": {"ζ = 0": [0, 0, 0, 63, 67, 72, 73, 73, 73, 85, 89, 95, 97, 99, 101, 108, 113, 118, 124, 125, 126, 136, 137, 145, 146, 146, 153, 162, 168, 170, 171, 182, 188, 189, 200, 205, 208, 209, 212, 214, 217, 221, 224, 233, 255, 273, 293, 294, 352, 357, 375, 381, 397, 397, 399, 402, 406, 411, 417, 419], "ζ = 1/4*": [23, 36, 56, 56, 64, 68, 72, 74, 80, 82, 85, 92, 96, 97, 97, 106, 110, 112, 116, 123, 126, 128, 142, 143, 148, 148, 156, 162, 165, 173, 177, 183, 184, 192, 202, 202, 206, 209, 212, 212, 218, 220, 229, 238, 253, 263, 293, 298, 353, 353, 377, 379, 396, 398, 400, 404, 407, 410, 418, 418], "ζ = 1/2": [40, 52, 58, 63, 66, 67, 72, 76, 78, 79, 85, 89, 93, 94, 97, 105, 108, 111, 111, 120, 123, 126, 145, 145, 146, 149, 158, 160, 166, 172, 176, 185, 186, 191, 200, 202, 205, 208, 211, 216, 217, 221, 237, 240, 251, 252, 292, 302, 348, 355, 378, 379, 397, 399, 401, 403, 409, 409, 417, 419]}, "(0, ζ, 0)": {"ζ = 0": [0, 0, 0, 63, 67, 72, 73, 73, 73, 85, 89, 96, 96, 99, 101, 102, 109, 118, 122, 124, 126, 136, 137, 145, 146, 146, 151, 163, 168, 171, 174, 175, 188, 189, 192, 201, 209, 211, 212, 217, 220, 221, 224, 246, 255, 268, 293, 294, 357, 357, 375, 381, 388, 399, 402, 403, 406, 411, 413, 427], "ζ = 1/4*": [27, 29, 45, 62, 66, 70, 73, 73, 75, 83, 89, 93, 94, 99, 102, 102, 106, 115, 121, 124, 126, 134, 137, 141, 143, 144, 156, 167, 171, 172, 174, 178, 187, 189, 193, 194, 204, 207, 213, 215, 219, 222, 235, 248, 253, 264, 293, 294, 355, 356, 377, 379, 391, 400, 400, 402, 408, 410, 417, 426], "ζ = 1/2": [49, 49, 54, 54, 71, 71, 74, 74, 80, 80, 85, 85, 94, 94, 101, 101, 109, 109, 123, 123, 127, 127, 138, 138, 142, 142, 162, 162, 173, 173, 179, 179, 187, 187, 192, 192, 203, 203, 213, 213, 220, 220, 246, 246, 255, 255, 294, 294, 354, 354, 378, 378, 395, 395, 401, 401, 409, 409, 422, 422]}, "(0, 0, ζ)": {"ζ = 0": [0, 0, 0, 63, 67, 72, 73, 73, 73, 85, 89, 95, 99, 99, 101, 108, 110, 113, 118, 124, 126, 136, 137, 145, 146, 146, 162, 168, 170, 171, 172, 178, 188, 189, 200, 206, 208, 209, 212, 217, 221, 224, 226, 233, 249, 255, 293, 294, 352, 359, 375, 381, 389, 397, 399, 402, 406, 411, 417, 427], "ζ = 1/4*": [21, 24, 36, 55, 62, 69, 72, 74, 80, 83, 85, 93, 98, 99, 102, 109, 109, 110, 119, 125, 127, 133, 136, 139, 146, 149, 164, 168, 169, 172, 176, 178, 188, 189, 203, 206, 207, 209, 214, 216, 221, 222, 229, 233, 249, 254, 293, 294, 353, 358, 375, 380, 390, 395, 400, 402, 406, 410, 420, 426], "ζ = 1/2": [40, 40, 45, 45, 64, 64, 72, 72, 79, 79, 86, 86, 98, 98, 106, 106, 109, 109, 124, 124, 128, 128, 135, 135, 148, 148, 167, 167, 169, 169, 178, 178, 189, 189, 206, 206, 207, 207, 216, 216, 222, 222, 232, 232, 251, 251, 294, 294, 355, 355, 377, 377, 392, 392, 401, 401, 407, 407, 423, 423]}}, "density_of_states": {"bin_width_cm-1": 25, "percent_of_modes": [0, 3, 10, 11, 9, 8, 8, 9, 11, 4, 3, 3, 0, 0, 3, 6, 10, 0]}, "mean_frequency_cm-1": 198, "mean_frequency_by_element_cm-1": {"La": 95, "Ge": 217, "S": 225}, "debye_temperature_of_the_mean_frequency_K": 379, "widest_gap_cm-1": 46, "branch_groups": [{"branches": 46, "range_cm-1": [0, 274], "kinetic_energy_percent": {"S": 58, "La": 26, "Ge": 16}}, {"branches": 2, "range_cm-1": [292, 302], "kinetic_energy_percent": {"Ge": 53, "S": 46}}, {"branches": 2, "range_cm-1": [348, 359], "kinetic_energy_percent": {"S": 92}}, {"branches": 2, "range_cm-1": [375, 381], "kinetic_energy_percent": {"S": 71, "Ge": 28}}, {"branches": 8, "range_cm-1": [388, 427], "kinetic_energy_percent": {"S": 65, "Ge": 35}}], "zero_point_energy_meV_per_atom": 36.7, "vibrational_free_energy_meV_per_atom": {"50 K": 36, "100 K": 32, "200 K": 14, "298 K": -14, "600 K": -143, "1000 K": -372}, "vibrational_entropy_J_per_K_mol_atoms": {"50 K": 3.7, "100 K": 11.1, "200 K": 23.3, "298 K": 32.0, "600 K": 48.5, "1000 K": 61.1}, "isochoric_heat_capacity_J_per_K_mol_atoms": {"50 K": 7.0, "100 K": 14.2, "200 K": 20.6, "298 K": 22.7, "600 K": 24.3, "1000 K": 24.7}, "isochoric_specific_heat_at_298_K_J_per_g_K": 0.369, "mean_on_site_force_constant_N_per_m": {"La": 90, "Ge": 278, "S": 117}, "rms_displacement_along_one_axis_at_298_K_Å": {"La": 0.103, "Ge": 0.097, "S": 0.11}, "rms_displacement_along_one_axis_at_0_K_Å": {"La": 0.039, "Ge": 0.042, "S": 0.055}, "rms_displacement_by_axis_at_298_K_Å": {"La": {"a": 0.107, "b": 0.095, "c": 0.104}, "Ge": {"a": 0.098, "b": 0.097, "c": 0.103}, "S": {"a": 0.113, "b": 0.108, "c": 0.11}}}, "structure": {"cell": {"a": 6.782, "b": 7.669, "c": 11.247, "beta": 124.44}, "sites": [["La", "4e", 0.2139, 0.1254, 0.2528], ["Ge", "4e", 0.1502, 0.604, 0.0711], ["S", "4e", 0.0697, 0.1801, 0.9298], ["S", "4e", 0.2921, 0.6878, 0.9452], ["S", "4e", 0.4193, 0.0198, 0.777]], "relaxed_in": "r²SCAN", "starting_structure": "a calculated one from the Alexandria database"}, "ground_state": {"method": "r²SCAN", "program": "dft", "energy_above_hull_meV_per_atom": 21, "magnetic_order": "none"}, "notes_on_the_results": {"notes": ["The zone's boundary is listed only where a wave doubles the cell. The softest mode there has 48% of its kinetic energy on La, 28% on S and 24% on Ge, and moves the atoms mostly along a."]}, "run_times": {"this_property": ["r²SCAN single point, 139 runs: from 11 s (20 atoms, 64 k-points) to 1.9 min (40 atoms, 32 k-points) on 16 vCPUs, summing to 74 min.", "r²SCAN DFPT permittivity and Born charges with their ground state (20 atoms, 36 k-points, further k-points of its own for the field's response): 23 s on 16 vCPUs (AMD EPYC).", "phonopy, phonon spectrum and thermal properties from given force constants (20 atoms): 4 s on 4 vCPUs (AMD EPYC).", "phonopy, phonon density of states from given force constants (20 atoms): 3 s on 4 vCPUs (AMD EPYC).", "phonopy, phonon dispersion from given force constants (20 atoms): 2 s on 4 vCPUs (AMD EPYC).", "Together these used 20 vCPU-hours."]}}